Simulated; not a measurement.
{"formula": "TeO3", "space_group": "Pnma", "property": "lattice thermal conductivity", "of": {"temperature_K": 300}, "method": {"name": "the phonons' Boltzmann equation with three-phonon, four-phonon and isotope scattering, and wave-like tunnelling between branches, on forces from r²SCAN", "program": "The DFT code, phono3py 4.13 and FourPhonon 1.3, with our own scripts for the force constants", "known_error": "In our test of r²SCAN near 300 K on 44 crystals that are bonded in three dimensions, it lay typically 13% above single crystals' measured values and 50% above polycrystals', and one in ten was off by a factor of 2."}, "notes": ["The conductivity is a mean over directions, for the perfect lattice as it is at 0 K, whether or not that survives to this temperature.", "The force constants were fitted to the forces in 86 randomly displaced supercells, with Born charges found by perturbation theory with r²SCAN.", "The strongest bonds set the cubic forces' share, which says little of a loosely held atom.", "The carriers' medians are weighted by the heat that each mode carries, and that of the free path needn't be the product of the other two. These medians follow whichever modes still carry the heat, so more scattering can raise them.", "Branches are counted from the lowest at each wavevector.", "The phonons' mesh has 405 wavevectors, and a listed mode's share of the heat is that of all its equivalent wavevectors together. The modes nearest Γ also stand for the longer waves that the mesh misses, so their shares, and those of the lowest frequencies, depend on the mesh.", "Tunnelling between branches is in the conductivity, and is left out of the shares of the heat and of the medians.", "The grains' walls are taken to scatter every phonon. The values by axis within one grain include tunnelling.", "An element's sites are numbered in the order in which the structure lists them.", "Wavevectors q are in the reciprocal axes of the conventional cell.", "The values leave out spin–orbit coupling.", "The remaining notes are on the crystal's structure and ground state.", "The gap in r²SCAN is typically 20 to 30% too narrow, by our tests."], "structure": {"cell": {"a": 5.201, "b": 7.252, "c": 5.006}, "sites": [["Te", "4a", 0, 0, 0], ["O", "4c", 0.0255, 0.25, 0.1231], ["O", "8d", 0.1907, 0.0608, 0.6848]], "relaxed_in": "r²SCAN", "starting_structure": "a calculated one from the Materials Project"}, "values": {"conductivity_W_per_m_K": 41, "conductivity_by_axis_W_per_m_K": {"a": 42, "b": 41, "c": 40}, "isotopically_pure_conductivity_W_per_m_K": 43, "conductivity_in_100_nm_grains_W_per_m_K": 22, "conductivity_by_axis_within_one_100_nm_grain_W_per_m_K": {"a": 23, "b": 22, "c": 21}, "frequency_below_which_heat_is_carried_in_100_nm_grains_cm-1": {"50%": 125, "90%": 220}, "percent_of_heat_by_the_lowest_three_branches_in_100_nm_grains": 57, "lattice_thermal_diffusivity_mm2_per_s": 16, "isochoric_heat_capacity_MJ_per_m3_K": 2.52, "heat_carriers": {"median_free_path_nm": 75, "median_speed_km_per_s": 4.8, "median_lifetime_ps": 15, "percent_of_heat_capacity_that_carries_half_the_heat": 3.4}, "frequency_below_which_heat_is_carried_cm-1": {"50%": 107, "90%": 171}, "percent_of_heat_by_frequency_cm-1": {"0 to 25": 2, "25 to 50": 9, "50 to 75": 12, "75 to 100": 21, "100 to 125": 19, "125 to 150": 18, "150 to 175": 10, "175 to 200": 3, "200 to 225": 1, "225 to 250": 2, "over 250": 4}, "percent_of_heat_by_branch": {"1": 25, "2": 26, "3": 18, "4": 11, "5": 8, "6": 6, "7 to 48": 7}, "modes_that_carry_the_most_heat": [{"branch": 3, "at": "q = (1/9, 1/5, 0)", "equivalent_wavevectors": 4, "frequency_cm-1": 81, "speed_km_per_s": 7.9, "lifetime_ps": 23, "percent_of_heat": 1.3}, {"branch": 3, "at": "q = (0, 1/5, 1/9)", "equivalent_wavevectors": 4, "frequency_cm-1": 82, "speed_km_per_s": 7.8, "lifetime_ps": 23, "percent_of_heat": 1.2}, {"branch": 1, "at": "q = (2/9, 1/5, 1/9)", "equivalent_wavevectors": 8, "frequency_cm-1": 70, "speed_km_per_s": 5.4, "lifetime_ps": 32, "percent_of_heat": 1.2}, {"branch": 1, "at": "q = (1/9, 1/5, 1/9)", "equivalent_wavevectors": 8, "frequency_cm-1": 43, "speed_km_per_s": 3.0, "lifetime_ps": 82, "percent_of_heat": 1.1}, {"branch": 1, "at": "q = (1/9, 1/5, 2/9)", "equivalent_wavevectors": 8, "frequency_cm-1": 69, "speed_km_per_s": 5.2, "lifetime_ps": 34, "percent_of_heat": 1.1}, {"branch": 1, "at": "q = (0, 0, 1/9)", "equivalent_wavevectors": 2, "frequency_cm-1": 24, "speed_km_per_s": 3.2, "lifetime_ps": 240, "percent_of_heat": 1.1}, {"branch": 2, "at": "q = (1/9, 1/5, 2/9)", "equivalent_wavevectors": 8, "frequency_cm-1": 92, "speed_km_per_s": 6.7, "lifetime_ps": 20, "percent_of_heat": 1.1}, {"branch": 2, "at": "q = (0, 1/5, 1/9)", "equivalent_wavevectors": 4, "frequency_cm-1": 53, "speed_km_per_s": 5.1, "lifetime_ps": 47, "percent_of_heat": 1.1}], "heat_capacity_weighted_anharmonic_linewidth_percent_of_frequency": 0.77, "cubic_forces_at_classical_thermal_displacements_percent_of_harmonic": 13, "four_phonon_percent_of_heat_carrying_phonons_scattering": 2, "tunnelling_percent_of_conductivity": 1}, "ground_state": {"method": "r²SCAN", "program": "dft", "energy_above_hull_meV_per_atom": 17, "magnetic_order": "none"}, "notes_on_the_results": {"notes": ["The conductivity would be 2% higher without four-phonon scattering, and 1% lower in the relaxation-time approximation.", "Our own correction for the longest sound waves, which phono3py's mesh samples poorly, gives 8% of the conductivity.", "By the fitted force constants, the lowest optical mode at Γ is 85 cm⁻¹, moving the atoms mostly along a, with 79% of its kinetic energy on Te and 21% on O (21% on O2); and the lowest mode of the waves that double the cell, at q = (0, 1/2, 0), is 59 cm⁻¹, moving the atoms mostly along a, with 76% of its kinetic energy on Te and 24% on O (20% on O2). A mode can be low because its atoms are heavy, so these shares needn't show which atom is held most loosely.", "A separate calculation of its harmonic spectrum, by frozen waves, found no imaginary mode at its own wavevectors.", "The remaining notes are on the crystal's structure and ground state.", "The crystal lies 17 meV per atom above another structure of this formula, a measured one (COD 7035629) in space group R-3c."]}, "run_times": {"this_property": ["Drawing of randomly displaced supercells: 2 s on 4 vCPUs (Intel Xeon).", "r²SCAN single point, 90 runs: from 7 s (48 atoms, 12 k-points) to 24 s (80 atoms, 18 k-points) on 16 vCPUs (AMD EPYC), summing to 18 min.", "r²SCAN DFPT permittivity and Born charges with their ground state (16 atoms, 90 k-points, further k-points of its own for the field's response): 25 s on 16 vCPUs (AMD EPYC).", "phono3py and FourPhonon, phonon Boltzmann transport with three-phonon scattering and randomly sampled four-phonon processes, after a fit of force constants to given forces (16 atoms, 405 three-phonon q-points): 6.5 min on 16 vCPUs (AMD EPYC).", "Together these used 6.7 vCPU-hours."]}}